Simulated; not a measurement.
{"formula": "PaPuCl5", "space_group": "P2_1/m", "property": "Bader charges", "method": {"name": "r²SCAN+rVV10, with Bader's analysis of the density", "program": "our DFT code", "known_error": "In our tests on over 100 crystals, our DFT code's and VASP's mean charges of an element differed by 0.01 e in the median, and by about 0.3 e at most, in perchlorates, where our DFT code's match a calculation with all the electrons."}, "notes": ["A Bader charge is not an oxidation state: in a salt it's usually smaller, and in an alloy it also counts how the atoms share the space.", "Our own script averages the atoms' charges, and gives any maximum of the density on a bond between two like atoms of a non-metal or metalloid to those atoms.", "The values leave out spin–orbit coupling.", "The remaining notes are on the crystal's structure and ground state.", "Few compounds of Pa have been made, so a missing competing phase is likelier than usual.", "A partly filled 5f shell has several states in r²SCAN, and a calculation can end in one that is up to 0.1 eV per atom above the lowest, with another gap and another ranking of the magnetic orders.", "The ground state's moments on protactinium and plutonium are the spins alone, without the orbital moments that spin–orbit coupling brings. The real moments on protactinium and plutonium, and their order, may be quite different, or they may vanish.", "The ground state's two gaps alone don't show whether spin–orbit coupling has inverted the bands.", "r²SCAN+rVV10 can choose the wrong magnetic order, or give one to a crystal that really has none."], "caution": "The crystal's structure or ground state is in some doubt; see the notes after the results.", "structure": {"cell": {"a": 7.415, "b": 3.927, "c": 12.46, "beta": 88.96}, "sites": [["Pa", "2e", 0.0782, 0.25, 0.1646], ["Pu", "2e", 0.5813, 0.25, 0.6609], ["Cl", "2e", 0.1702, 0.25, 0.7729], ["Cl", "2e", 0.1424, 0.25, 0.3829], ["Cl", "2e", 0.4533, 0.25, 0.172], ["Cl", "2e", 0.6464, 0.25, 0.4298], ["Cl", "2e", 0.8135, 0.25, 0.9912]], "relaxed_in": "r²SCAN+rVV10", "starting_structure": "a calculated one from the Alexandria database"}, "values": {"mean_charges_e": {"Pa": 1.91, "Pu": 1.68, "Cl": -0.72}, "mean_basin_volumes_Å3": {"Pa": 22.5, "Pu": 21.0, "Cl": 27.3}}, "ground_state": {"method": "r²SCAN+rVV10", "program": "our DFT code", "energy_above_hull_meV_per_atom": 46, "magnetic_order": "ferromagnetic", "kind_of_order_is_decided_in_this_method": false}, "notes_on_the_results": {"notes": ["The remaining notes are on the crystal's structure and ground state.", "The crystal's strongest bonds, judged by their lengths, formed layers before its relaxation, and now form a three-dimensional network.", "The magnetic order is undecided, since the runs disagree on how the lowest states rank.", "The magnetic order is in doubt, since the runs that ranked the orders may have filled the orbitals differently.", "An earlier run with moments ended about 48 meV per atom below the ground state that is given, in a state of the electrons that the final runs didn't find again. So the crystal's energy is probably too high by about that, and the differences between its magnetic orders are in doubt.", "r²SCAN puts the filled 5f levels of protactinium and plutonium too high and the empty ones too low, so the real gap may be much wider than r²SCAN's, as it was by 1.5 to 2 eV in our tests of three dioxides."]}, "run_times": {"this_property": ["Our DFT code, r²SCAN+rVV10 single point with Bader charges (14 atoms, 120 k-points, spin-polarised): 2.1 min on 16 vCPUs (Intel Xeon)."]}}